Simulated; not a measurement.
{"formula": "TbCu4Ag", "space_group": "F-43m", "property": "electric field gradients and quadrupole couplings", "method": {"name": "r²SCAN", "program": "our DFT code", "known_error": "In our tests on 74 crystals, 83 quadrupole couplings of various elements lay typically 10% from the measured ones, and within 25% four times in five, though small ones can be far off."}, "notes": ["The gradients are for atoms at rest. Vzz is the tensor's principal value of largest size. A coupling is the size of eQVzz/h, for the isotope's tabulated quadrupole moment Q (Stone, IAEA, INDC(NDS)-0833, 2021).", "In our tests on five metals of lanthanides with 4f in the core, each relaxed in both codes, our DFT code's and VASP's gradients at atoms other than the lanthanide and Pt differed by up to a quarter, and small ones and their asymmetries by more.", "Any hyperfine field from the 4f moments of Tb is left out.", "The remaining notes are on the crystal's structure and ground state.", "Tb is calculated as trivalent, with its 4f electrons held in the core, so their moment and levels are left out. Its PAW file is pslibrary's, regenerated with an added f projector that was set by agreement with VASP."], "values": {"sites": {"Tb": {"Vzz_1e21_V_per_m2": 0.0}, "Cu": {"Vzz_1e21_V_per_m2": -3.89, "asymmetry": 0.0, "Vzz_axis": "along ⟨111⟩", "isotope": "63Cu", "quadrupole_coupling_size_MHz": 20.7, "highest_NQR_line_MHz": 10.3}, "Ag": {"Vzz_1e21_V_per_m2": 0.0}}}, "structure": {"cell": {"a": 7.083}, "sites": [["Tb", "4a", 0, 0, 0], ["Cu", "16e", 0.6238, 0.6238, 0.6238], ["Ag", "4c", 0.25, 0.25, 0.25]], "relaxed_in": "r²SCAN", "starting_structure": "a calculated one from the Materials Project"}, "ground_state": {"method": "r²SCAN", "program": "our DFT code", "energy_above_hull_meV_per_atom": 0, "magnetic_order_without_4f_moments": "none"}, "notes_on_the_results": {"notes": ["Among the atoms of Cu, Vzz lies along 4 different directions.", "By Löwdin's projections, Cu's d orbitals hold 9.75 electrons, and dxy + dx²−y² − (dxz + dyz)/2 − dz² is 0.00, with z along the axis of Vzz. These counts move charge from anions to cations, so they compare only between sites with like neighbours, and to about 0.03 electron. A positive imbalance makes Vzz more positive, but uneven p orbitals, which aren't counted, often outweigh it."]}, "run_times": {"this_property": ["Our DFT code, r²SCAN single point with electric field gradients, 2 runs (6 atoms): 18 s (13×13×13 k-mesh) and 27 s (16×16×16 k-mesh) on 4 vCPUs (AMD EPYC).", "Our DFT code, r²SCAN single point (6 atoms, 1,024 k-points): 13 s on 4 vCPUs (AMD EPYC).", "Together these used 3.9 vCPU-minutes."]}}